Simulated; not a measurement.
{"subject": "A step of wet etching: the Si–C bond of Si(OH)₃–CH₃, attacked in water by water, with 2 further water molecules", "context": "The cluster is a free molecule that stands for one site of a low-k organosilicate, with no lattice to hold it. The etchant is met in rinses and every aqueous bath. Clusters and etchants are crossed systematically, so this needn't be a workable etch, and one step's rate isn't a film's etch rate.", "cluster_smiles": "O[Si:1](O)(O)[CH3:2]", "etchant_smiles": "[OH2:3]", "numbered_atoms": "1 is the centre, 2 leaves it, and 3 or an atom like it attacks. Protons on N, O, S and halogens are free to move, so the names are of the starting forms.", "total_charge": 0, "method": {"search": "A learned potential (OrbMol-v2), with a correction for the solvent that we fitted to DFT, searched at random for the complexes, intermediates and saddles, with protons passing directly or by way of the other molecules. It kept only paths on which the named etchant breaks the named bond, though a water may bind the centre too, and which leave the cluster's other bonds whole. So an attack by another of the molecules, on another bond or on a capping group may be faster. Most of that search ran on a quicker network that we taught to copy the potential, which then refined the lowest. All structures are closed shells, so no path by way of radicals, or of the solid's own electrons and holes, was searched.", "structures_and_vibrations": "B3LYP-D4 in PySCF, in a C-PCM continuum of water with SMD's radii (but at least 2 Å for metals), then converged the lowest candidates, followed each saddle downhill to both its ends by relaxations in short steps, and gave the vibrations, by differences of its forces. Its basis is def2-SVP on H to F, and def2-TZVP on heavier atoms without the main groups' f functions, with diffuse functions on N, chalcogens and halogens. Every structure, vibration and energy here is from DFT or beyond. ", "energies": "Final energies are single points by PySCF, in the def2-TZVPD basis with density fitting, in SMD's continuum of water at 25 °C, with SMD18's radii for Br and I and at least 2 Å for each metal. Elements past Kr have def2's scalar-relativistic core potentials, and there is no other relativity, no spin–orbit coupling and no counterpoise correction. The second continuum is C-PCM, with 1.2 times the van der Waals radii (1.32 Å for H, and at least 2.4 Å for metals) and no surface tensions. The values in a vacuum are on the same structures. There most ions with two or more negative charges don't bind their last electrons, which only the basis holds in. CCSD(T) is a composite estimate of its basis limit in a vacuum, with ωB97M-V's solvation energy added: Hartree–Fock in quadruple zeta, MP2's correlation extrapolated from triple and quadruple zeta (both by PySCF), and Psi4's DLPNO-CCSD(T) less its local MP2 in triple zeta, with its normal cut-offs, but for a tight one on pairs and looser ones on triples. The bases are jun-cc-pV(n+d)Z for H, B to F and Al to Cl, cc-pwCVnZ for the d block, and aug-cc-pwCVnZ less its highest diffuse shell for the heavier p block, with core potentials from Cu on. The d block's outer cores and the heavier p block's d shells are correlated, and other cores are frozen. On 14 small reactions of ours, the local approximation was 0.014 eV (0.6% of their mean size) from canonical CCSD(T) on average, and at most 0.04 eV (3%), and bound every complex a little too weakly.", "charges_and_bond_orders": "Charges, Wiberg's bond orders (both in intrinsic atomic orbitals) and frontier levels are ωB97M-V's in SMD. Atoms are numbered by their lines in that point's own structure, and angles are in degrees.", "free_energies": "A free energy adds to each method's energy the zero-point and thermal terms of a rigid rotor and harmonic oscillator, with Grimme's free-rotor entropy for soft modes, at 1 mol/L. Each state is the lowest arrangement that was found for it, with no symmetry number or entropy of conformers, so values are for one bond. Changes of conformer and of hydrogen bonds, the moves of protons away from an intermediate's centre or within the reactants' and products' complexes, and a metal's uptake of water are all taken to be fast.", "barriers_and_rates": "The barrier is the largest rise in free energy along the path, from the separate reactants, their complex, or any intermediate that is reached before that rise's top. B3LYP-D4, with estimated thermal terms, judges which minima off the path are so reached. But where such a minimum seemed deep enough to raise the barrier, and its way in lay within about 30 kJ/mol of that top, ωB97M-V at 25 °C settles it for all methods. Every method's barrier is along the path that is lowest by ωB97M-V, which needn't be its own lowest. Rates are Eyring's, with no tunnelling or recrossing. The continuum is that of pure water at 25 °C at every temperature, which is a rough stand-in for a hot or concentrated bath, and its own entropy is counted in the energy. Bringing molecules together costs a gas's entropy here, so a barrier from the separate reactants probably grows too fast with temperature, by roughly 15 kJ/mol in 100 K, and these rates give no reliable activation energy."}, "known_errors": "These calculations missed their check against measurements, in every method. On 31 measured rates of molecules in water, ωB97M-V's barriers are 13 kJ/mol (17%) off on average, which is over a hundredfold in rate. It orders 49 of 53 clearly different pairs of molecules' rates rightly, but its differences are about as far off as the measured ones are large. Against 19 etch rates of Si, Ge and their compounds, each taken as one site's barrier, it's 27 kJ/mol (30%) off, and orders only 16 of 21 clear pairs rightly, so it doesn't predict selectivities. Its 22 activation energies are 30 kJ/mol (51%) too low on average. No molecule tested an oxidation, fluoride's attack on Si, or any bond of Si or Ge but Si–O, and nothing tested HfO₂, ZrO₂, a low-k film or any III–V compound but AlN. In our own tests, three new searches in place of the one, with an earlier and less thorough way of following them up, moved 102 barriers by 4 kJ/mol (6%) on average, 13 of them by over 10, and by at most 26. Converging and vibrating the structures again in a triple-zeta basis on every atom moved 21 smaller cases' barriers by 1.2 kJ/mol (1.4%) on average, and by at most 4. The forces leave out the grid's response. Adding it, on a finer grid, moved 34 structures' free energies by 0.3 kJ/mol on average (0.4% of a typical barrier), and by at most 3.", "separate_reactants": {"about": "The zero of every level is the cluster alone at 1 mol/L, and the etchant together with its waters at 18.4 mol/L, which is pure water's 55.3 shared among such clusters, each in the continuum.", "cluster": {"centre": "Si2", "centre's_charge": 1.86, "centre's_neighbours": [{"atoms": "Si2–C1", "group": "CH₃, which leaves", "length_ang": 1.842, "bond_order": 0.79, "charge": -0.95}, {"atoms": "Si2–O3", "group": "OH", "length_ang": 1.65, "bond_order": 0.74, "charge": -0.92, "hydrogen_bonds_accepted": 0, "angle_from_the_leaving_atom": 114}, {"atoms": "Si2–O4", "group": "OH", "length_ang": 1.65, "bond_order": 0.74, "charge": -0.92, "hydrogen_bonds_accepted": 0, "angle_from_the_leaving_atom": 114}, {"atoms": "Si2–O5", "group": "OH", "length_ang": 1.651, "bond_order": 0.75, "charge": -0.92, "hydrogen_bonds_accepted": 0, "angle_from_the_leaving_atom": 106}], "highest_filled_eV": -11.13, "lowest_empty_eV": 0.699}, "etchant_with_its_waters": {"molecules": "3 H₂O", "highest_filled_eV": -11.383}}, "mechanism": "direct: no adduct of the new group was found to lie on the path", "lowest_path_found": [{"point": "the reactants' complex", "molecules": "SiCH₆O₃ + 3 H₂O", "free_energy_at_25_C_kJ_per_mol": {"ωB97M-V": 13.6, "PBE0-D3(BJ)": 8.8, "r²SCAN-D4": 6.8, "LC-ωPBE-D3(BJ)": 17.0, "CCSD(T)": 16.3, "ωB97M-V in C-PCM": 9.5}, "energy_without_thermal_terms_by_ωB97M-V_kJ_per_mol": -43.6, "centre": "Si2", "centre's_charge": 1.84, "centre's_neighbours": [{"atoms": "Si2–C5", "group": "CH₃, which leaves", "length_ang": 1.841, "bond_order": 0.81, "charge": -0.94}, {"atoms": "Si2–O1", "group": "OH", "length_ang": 1.642, "bond_order": 0.78, "charge": -0.94, "hydrogen_bonds_accepted": 0, "angle_from_the_leaving_atom": 109}, {"atoms": "Si2–O3", "group": "OH", "length_ang": 1.673, "bond_order": 0.69, "charge": -0.89, "hydrogen_bonds_accepted": 1, "angle_from_the_leaving_atom": 112}, {"atoms": "Si2–O4", "group": "OH", "length_ang": 1.641, "bond_order": 0.77, "charge": -0.94, "hydrogen_bonds_accepted": 0, "angle_from_the_leaving_atom": 110}]}, {"point": "saddle 1", "what": "Between the two ends of its descents, Si2–O7 forms, Si2–C5 breaks, H15 moves from O6 to O8, H18 moves from O7 to O6 and H20 moves from O8 to C5.", "unstable_mode_per_cm": "1313i", "that_mode_mostly_changes": ["O8–H20", "C5–H20"], "free_energy_at_25_C_kJ_per_mol": {"ωB97M-V": 216.3, "PBE0-D3(BJ)": 207.1, "r²SCAN-D4": 192.0, "LC-ωPBE-D3(BJ)": 216.2, "CCSD(T)": 229.5, "ωB97M-V in C-PCM": 222.8}, "energy_without_thermal_terms_by_ωB97M-V_kJ_per_mol": 156.8, "centre": "Si2", "centre's_charge": 1.83, "centre's_neighbours": [{"atoms": "Si2–C5", "group": "CH₃, which leaves", "length_ang": 2.072, "bond_order": 0.44, "charge": -0.91}, {"atoms": "Si2–O1", "group": "OH", "length_ang": 1.684, "bond_order": 0.7, "charge": -0.92, "hydrogen_bonds_accepted": 0, "angle_from_the_leaving_atom": 114}, {"atoms": "Si2–O3", "group": "OH", "length_ang": 1.734, "bond_order": 0.61, "charge": -0.95, "hydrogen_bonds_accepted": 0, "angle_from_the_leaving_atom": 88}, {"atoms": "Si2–O4", "group": "OH", "length_ang": 1.683, "bond_order": 0.7, "charge": -0.92, "hydrogen_bonds_accepted": 0, "angle_from_the_leaving_atom": 122}, {"atoms": "Si2–O7", "group": "OH", "length_ang": 1.762, "bond_order": 0.56, "charge": -0.9, "hydrogen_bonds_accepted": 1, "angle_from_the_leaving_atom": 88}], "other_changing_bonds": [{"atoms": "C5–H20", "length_ang": 1.381, "bond_order": 0.4}, {"atoms": "O8–H20", "length_ang": 1.258, "bond_order": 0.39}]}, {"point": "the products' complex", "molecules": "SiH₄O₄ + CH₄ + 2 H₂O", "free_energy_at_25_C_kJ_per_mol": {"ωB97M-V": -75.2, "PBE0-D3(BJ)": -71.7, "r²SCAN-D4": -82.9, "LC-ωPBE-D3(BJ)": -69.7, "CCSD(T)": -75.2, "ωB97M-V in C-PCM": -74.8}, "energy_without_thermal_terms_by_ωB97M-V_kJ_per_mol": -121.6, "centre": "Si2", "centre's_charge": 1.95, "centre's_neighbours": [{"atoms": "Si2–C5", "group": "CH₄, which leaves", "length_ang": 3.933, "bond_order": 0, "charge": -0.67}, {"atoms": "Si2–O1", "group": "OH", "length_ang": 1.641, "bond_order": 0.73, "charge": -0.92, "hydrogen_bonds_accepted": 0}, {"atoms": "Si2–O3", "group": "OH", "length_ang": 1.628, "bond_order": 0.77, "charge": -0.95, "hydrogen_bonds_accepted": 0}, {"atoms": "Si2–O4", "group": "OH", "length_ang": 1.645, "bond_order": 0.73, "charge": -0.92, "hydrogen_bonds_accepted": 0}, {"atoms": "Si2–O6", "group": "OH", "length_ang": 1.628, "bond_order": 0.77, "charge": -0.94, "hydrogen_bonds_accepted": 0}]}], "barrier": {"at_25_C_kJ_per_mol": {"ωB97M-V": 216.3, "PBE0-D3(BJ)": 207.1, "r²SCAN-D4": 192.0, "LC-ωPBE-D3(BJ)": 216.2, "CCSD(T)": 229.5, "ωB97M-V in C-PCM": 222.8}, "range_over_the_methods_kJ_per_mol": 37.5, "that_range_as_percent_of_ωB97M-V's_barrier": 17, "by_ωB97M-V_it_runs": "from the separate reactants to saddle 1", "its_parts_by_ωB97M-V_kJ_per_mol": {"energy_in_a_vacuum": 138.8, "the_continuum": 18.0, "zero_point_energy": 7.7, "thermal_enthalpy": -8.7, "minus_T_times_entropy": 60.5}, "the_same_rise_by_the_structures'_B3LYP-D4_kJ_per_mol": 228.9}, "rates": [{"celsius": 25, "barrier_by_ωB97M-V_kJ_per_mol": 216.3, "log10_of_the_rate_per_second_in_pure_water": {"ωB97M-V": -25.1, "PBE0-D3(BJ)": -23.5, "r²SCAN-D4": -20.8, "LC-ωPBE-D3(BJ)": -25.1, "CCSD(T)": -27.4, "ωB97M-V in C-PCM": -26.2}}, {"celsius": 80, "barrier_by_ωB97M-V_kJ_per_mol": 227.3, "log10_of_the_rate_per_second_in_pure_water": {"ωB97M-V": -20.8, "PBE0-D3(BJ)": -19.4, "r²SCAN-D4": -17.2, "LC-ωPBE-D3(BJ)": -20.7, "CCSD(T)": -22.7, "ωB97M-V in C-PCM": -21.7}}, {"celsius": 160, "barrier_by_ωB97M-V_kJ_per_mol": 243.4, "log10_of_the_rate_per_second_in_pure_water": {"ωB97M-V": -16.4, "PBE0-D3(BJ)": -15.3, "r²SCAN-D4": -13.5, "LC-ωPBE-D3(BJ)": -16.4, "CCSD(T)": -18.0, "ωB97M-V in C-PCM": -17.2}}], "another_path": {"mechanism": "dissociative: the bond breaks before the new group binds", "points": ["the reactants' complex", {"point": "saddle 2", "what": "Between the two ends of its descents, Si2–C5 breaks, H10 moves from O3 to O6, H15 moves from O6 to O8 and H19 moves from O8 to C5.", "unstable_mode_per_cm": "1093i", "that_mode_mostly_changes": ["O8–H19", "C5–H19"], "free_energy_at_25_C_kJ_per_mol": {"ωB97M-V": 218.3, "PBE0-D3(BJ)": 204.4, "r²SCAN-D4": 191.6, "LC-ωPBE-D3(BJ)": 219.0, "CCSD(T)": 230.5, "ωB97M-V in C-PCM": 226.4}, "energy_without_thermal_terms_by_ωB97M-V_kJ_per_mol": 170.7, "centre": "Si2", "centre's_charge": 1.85, "centre's_neighbours": [{"atoms": "Si2–C5", "group": "CH₄, which leaves", "length_ang": 2.031, "bond_order": 0.42, "charge": -0.93}, {"atoms": "Si2–O1", "group": "OH", "length_ang": 1.648, "bond_order": 0.72, "charge": -0.92, "hydrogen_bonds_accepted": 0, "angle_from_the_leaving_atom": 99}, {"atoms": "Si2–O3", "group": "O", "length_ang": 1.562, "bond_order": 1.09, "charge": -1.12, "hydrogen_bonds_accepted": 1, "angle_from_the_leaving_atom": 111}, {"atoms": "Si2–O4", "group": "OH", "length_ang": 1.639, "bond_order": 0.75, "charge": -0.94, "hydrogen_bonds_accepted": 0, "angle_from_the_leaving_atom": 106}], "other_changing_bonds": [{"atoms": "C5–H19", "length_ang": 1.31, "bond_order": 0.49}, {"atoms": "O8–H19", "length_ang": 1.387, "bond_order": 0.28}]}, {"point": "intermediate 1", "what": "an intermediate with the bond broken and nothing in its place", "molecules": "SiH₂O₃ + CH₄ + 3 H₂O", "free_energy_at_25_C_kJ_per_mol": {"ωB97M-V": 126.5, "PBE0-D3(BJ)": 123.3, "r²SCAN-D4": 111.2, "LC-ωPBE-D3(BJ)": 135.8, "CCSD(T)": 131.5, "ωB97M-V in C-PCM": 123.2}, "energy_without_thermal_terms_by_ωB97M-V_kJ_per_mol": 91.2, "centre": "Si2", "centre's_charge": 1.9, "centre's_neighbours": [{"atoms": "Si2–C5", "group": "CH₄, which leaves", "length_ang": 3.202, "bond_order": 0, "charge": -0.69}, {"atoms": "Si2–O1", "group": "OH", "length_ang": 1.593, "bond_order": 0.89, "charge": -0.91, "hydrogen_bonds_accepted": 0, "angle_from_the_leaving_atom": 86}, {"atoms": "Si2–O3", "group": "O", "length_ang": 1.537, "bond_order": 1.25, "charge": -1.06, "hydrogen_bonds_accepted": 1, "angle_from_the_leaving_atom": 93}, {"atoms": "Si2–O4", "group": "OH", "length_ang": 1.591, "bond_order": 0.89, "charge": -0.9, "hydrogen_bonds_accepted": 0, "angle_from_the_leaving_atom": 93}]}, {"point": "held point 1", "what": "No lower saddle was found for this part, in which Si2–O6 forms. In its place this is the structure relaxed with Si2–O6 held apart, from which DFT falls to the bonded side when it's let go.", "force_left_on_that_bond_eV_per_ang": 0.11, "free_energy_at_25_C_kJ_per_mol": {"ωB97M-V": 140.0, "PBE0-D3(BJ)": 140.9, "r²SCAN-D4": 127.3, "LC-ωPBE-D3(BJ)": 151.4, "CCSD(T)": 145.4, "ωB97M-V in C-PCM": 136.4}, "energy_without_thermal_terms_by_ωB97M-V_kJ_per_mol": 101.7, "centre": "Si2", "centre's_charge": 1.9, "centre's_neighbours": [{"atoms": "Si2–C5", "group": "CH₄, which leaves", "length_ang": 3.238, "bond_order": 0, "charge": -0.69}, {"atoms": "Si2–O1", "group": "O", "length_ang": 1.533, "bond_order": 1.26, "charge": -1.06, "hydrogen_bonds_accepted": 1, "angle_from_the_leaving_atom": 94}, {"atoms": "Si2–O3", "group": "OH", "length_ang": 1.588, "bond_order": 0.89, "charge": -0.91, "hydrogen_bonds_accepted": 0, "angle_from_the_leaving_atom": 87}, {"atoms": "Si2–O4", "group": "OH", "length_ang": 1.605, "bond_order": 0.85, "charge": -0.87, "hydrogen_bonds_accepted": 0, "angle_from_the_leaving_atom": 89}, {"atoms": "Si2–O6", "group": "OH₂", "length_ang": 3.366, "bond_order": 0.03, "charge": -0.83, "hydrogen_bonds_accepted": 0, "angle_from_the_leaving_atom": 161}]}, "the products' complex"], "barrier_at_25_C_kJ_per_mol": {"ωB97M-V": 218.3, "PBE0-D3(BJ)": 204.4, "r²SCAN-D4": 191.6, "LC-ωPBE-D3(BJ)": 219.0, "CCSD(T)": 230.5, "ωB97M-V in C-PCM": 226.4}}, "net_reaction": {"about": "That bond's reaction with the neutral reagent, between separate molecules in the continuum with no explicit water, each at 1 mol/L but for water, which is pure. Against eight measured equilibria, ωB97M-V's net reactions are 28 kJ/mol (109%) too favourable for the four in which HF replaces a borate's OH, and 6 (47%) off on average for the rest.", "smiles": "C[Si](O)(O)O + O >> C + O[Si](O)(O)O", "free_energy_at_25_C_kJ_per_mol": {"ωB97M-V": -99.2, "PBE0-D3(BJ)": -93.7, "r²SCAN-D4": -103.7, "LC-ωPBE-D3(BJ)": -94.5, "CCSD(T)": -100.1, "ωB97M-V in C-PCM": -107.6}, "energy_without_thermal_terms_by_ωB97M-V_kJ_per_mol": -90.0}, "other_saddles_or_held_points": {"about": "These are the structures' own B3LYP-D4 energies, with no thermal terms, above the reactants' complex. None is on the paths above.", "list": [{"between": ["the reactants' complex", "a side reaction's product"], "is_a_saddle": true, "energy_kJ_per_mol": 126.3, "changing_bonds_ang": ["O–H 1.49", "Si–O 1.83", "O–H 1.28", "O–H 1.04", "O–H 1.49", "O–H 1.15", "O–H 1.04"]}, {"between": ["the products' complex", "an adduct"], "is_a_saddle": true, "energy_kJ_per_mol": 226.9, "changing_bonds_ang": ["Si–C 2.08", "C–H 1.39", "O–H 1.25"]}]}, "starts_in_the_search": 8130, "series": ["Si–CH₃, with OH or F on the centre, in which what changes is the number of F groups on the centre", "Si–CH₃, with OH or OSiH₃ on the centre, in which what changes is the number of OSiH₃ groups on the centre", "Si–CH₃, with OH or CH₃ on the centre, in which what changes is the number of CH₃ groups on the centre", "Si(OH)₃ bound to an organic group, in which what changes is the group that leaves", "Si(OH)₃ bound to a bridging C, in which what changes is the group that leaves", "Si(OH)₃–CH₃ with each etchant"], "structures_ang": {"the separate cluster": ["C -1.303 -0.130 0.599", "Si 0.368 -0.042 -0.171", "O 1.531 -0.867 0.659", "O 0.465 -0.794 -1.636", "O 0.737 1.563 -0.290", "H -1.301 0.343 1.595", "H -1.620 -1.178 0.714", "H -2.048 0.391 -0.025", "H 1.711 -0.606 1.575", "H -0.128 -0.497 -2.342", "H 1.587 1.818 -0.679"], "the reactants' complex": ["O 0.896 -0.509 -1.645", "Si -0.412 0.368 -1.181", "O -1.494 -0.636 -0.393", "O -0.035 1.520 -0.075", "C -1.163 1.152 -2.668", "O 2.452 -1.317 0.437", "O 1.071 0.348 2.147", "O -1.228 -1.073 2.334", "H 1.500 -0.847 -0.933", "H -1.414 -0.937 1.375", "H -1.749 -1.456 -0.842", "H -0.444 1.827 -3.160", "H -1.467 0.385 -3.397", "H -2.055 1.736 -2.392", "H 2.085 -0.730 1.141", "H 3.377 -1.046 0.339", "H 1.388 0.787 2.951", "H 0.396 1.226 0.764", "H 0.256 -0.159 2.401", "H -1.960 -0.639 2.798"], "saddle 1": ["O -2.533 0.852 -0.582", "Si -0.996 0.615 0.065", "O -1.584 0.957 1.659", "O 0.159 1.836 0.161", "C -0.624 -1.321 0.701", "O 2.219 -0.428 -1.661", "O -0.386 0.149 -1.521", "O 1.840 -0.519 0.906", "H -3.189 1.103 0.084", "H -0.899 1.018 2.339", "H 0.715 1.914 -0.627", "H -1.681 -1.371 0.376", "H -0.654 -1.598 1.764", "H -0.137 -2.100 0.093", "H 2.159 -0.459 -0.057", "H 2.702 0.335 -2.014", "H -0.956 -0.454 -2.018", "H 1.250 -0.202 -1.753", "H 1.998 0.357 1.300", "H 0.599 -0.684 0.786"], "the products' complex": ["O 1.019 -0.759 -3.224", "Si 0.865 -0.178 -1.697", "O -0.405 0.820 -1.495", "O 2.238 0.687 -1.430", "C 0.654 1.516 1.846", "O 0.745 -1.522 -0.785", "O -0.860 -1.624 1.422", "O -2.543 -0.073 -0.152", "H 1.289 -0.144 -3.922", "H -1.236 0.484 -1.061", "H 2.260 1.266 -0.653", "H -0.427 1.392 1.686", "H 0.839 1.871 2.870", "H 1.045 2.251 1.126", "H 0.195 -1.535 0.035", "H -3.146 -0.640 -0.655", "H -1.099 -2.515 1.721", "H -0.515 -1.171 2.208", "H -2.076 -0.678 0.468", "H 1.158 0.551 1.695"], "saddle 2": ["O -2.902 1.047 0.210", "Si -1.414 0.422 -0.123", "O -1.483 -0.911 -0.935", "O -0.537 1.689 -0.679", "C -0.777 0.092 1.778", "O 0.481 -2.580 -1.129", "O 2.108 1.280 -1.344", "O 1.429 -0.669 0.456", "H -2.952 1.953 0.551", "H -0.349 -1.996 -1.089", "H 0.392 1.566 -0.980", "H -0.012 -0.344 2.450", "H -1.652 -0.541 1.992", "H -0.909 1.118 2.152", "H 1.210 -1.465 -0.112", "H 0.249 -3.402 -0.671", "H 2.328 0.988 -2.244", "H 2.740 1.986 -1.137", "H 0.236 -0.234 1.014", "H 1.814 0.001 -0.160"], "intermediate 1": ["O -0.273 -1.549 1.048", "Si 0.417 -0.911 -0.238", "O -0.332 -0.183 -1.366", "O 1.980 -1.207 -0.203", "C 0.728 1.741 1.530", "O 3.601 -0.371 -2.057", "O -2.984 0.243 -1.005", "O -2.810 -1.114 1.342", "H -1.271 -1.396 1.200", "H -2.024 0.106 -1.221", "H 2.585 -0.872 -0.942", "H 1.252 1.744 0.561", "H 1.154 0.969 2.187", "H 0.858 2.727 1.998", "H 3.395 -0.750 -2.928", "H 3.543 0.590 -2.186", "H -3.017 -0.592 0.521", "H -3.472 -0.222 -1.701", "H -2.983 -0.509 2.081", "H -0.346 1.555 1.379"], "held point 1": ["O -1.121 0.620 0.711", "Si -0.867 -0.647 -0.115", "O 0.485 -1.053 -0.842", "O -1.950 -1.797 -0.404", "C 0.177 -2.347 2.435", "O -0.950 1.562 -2.654", "O 0.387 2.603 -0.376", "O 2.344 0.750 -0.865", "H 0.851 -1.491 2.280", "H 1.256 -0.384 -0.863", "H -2.838 -1.728 -0.016", "H 0.483 -2.881 3.347", "H -0.858 -1.996 2.564", "H 0.239 -3.035 1.579", "H -0.510 2.080 -1.949", "H -1.880 1.829 -2.608", "H -0.178 2.021 0.192", "H 0.406 3.475 0.046", "H 2.724 0.858 -1.751", "H 1.799 1.561 -0.712"]}, "run_times": ["search by a learned potential (OrbMol-v2) plus a model of solvation, 3 runs (9 to 20 atoms): 84 to 1,344 s each on 16 vCPUs (AMD EPYC).", "convergence of saddles, with the descents to their ends, by B3LYP-D4 in C-PCM water, in PySCF, 5 runs (20 atoms): 242 to 404 s each on 8 vCPUs (AMD EPYC).", "relaxation of the lowest candidates by B3LYP-D4 in C-PCM water, in PySCF, 3 runs (20 atoms): 189 to 311 s each on 8 vCPUs (AMD EPYC, Intel Xeon).", "vibrations by B3LYP-D4 in C-PCM water, in PySCF, 6 runs (20 atoms): 213 to 294 s each on 16 vCPUs (AMD EPYC, Intel Xeon).", "relaxation of the lowest candidates by B3LYP-D4 in C-PCM water, in PySCF, 5 runs (3 to 11 atoms): 17 to 83 s each on 4 vCPUs (AMD EPYC).", "vibrations by B3LYP-D4 in C-PCM water, in PySCF, 5 runs (3 to 11 atoms): 7 to 157 s each on 4 vCPUs (AMD EPYC, Intel Xeon).", "search by a learned potential (OrbMol-v2) plus a model of solvation, 3 runs (3 to 9 atoms): 10 to 208 s each on 4 vCPUs (AMD EPYC).", "def2-TZVPD single points in PySCF, in four functionals in SMD water, and in ωB97M-V also in C-PCM and a vacuum, 11 runs (3 to 20 atoms): 18 to 362 s each on 4 vCPUs (AMD EPYC, Intel Xeon)."]}